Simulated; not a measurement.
{"formula": "Ta2Co2In", "space_group": "P4/mbm", "property": "altermagnetism and spin splitting", "method": {"name": "r²SCAN", "program": "The DFT code and BoltzTraP2 26.3.1", "known_error": "Its classing of a given order agreed with a second analysis for all 137 antiferromagnets in our tests, and r²SCAN overstated the largest splitting by 40% in the one metal that we set against photoemission (Yang et al., arXiv:2405.12575)."}, "notes": ["The remaining notes are on the crystal's structure and ground state.", "r²SCAN puts the magnetic metals Cr, Fe and Co too low in energy beside many of their compounds, so one that has been made can seem unstable, most of all where that element is among its competing phases.", "r²SCAN can give a metal moments that are too large, or that the real one lacks, and can choose the wrong order."], "caution": "Some of these results are doubtful; see the notes after them.", "values": {"is_altermagnet": true, "largest_spin_moment_within_a_sphere_μB": 1.02, "wave_type": "d", "mean_splitting_in_the_top_1_eV_of_filled_states_eV": 0.061, "mean_splitting_in_the_bottom_1_eV_of_empty_states_eV": 0.084, "largest_splitting_in_those_filled_states_eV": 0.428, "largest_spin_polarisation_of_a_current_percent": 22, "is_clearly_below_other_sorts_of_order": false, "best_other_order_less_best_altermagnet_meV_per_magnetic_atom": 1.9}, "structure": {"cell": {"a": 7.049, "c": 3.084}, "sites": [["Ta", "4g", 0.1638, 0.6638, 0], ["Co", "4h", 0.3709, 0.8709, 0.5], ["In", "2b", 0, 0, 0.5]], "relaxed_in": "r²SCAN", "starting_structure": "a calculated one from the Alexandria database"}, "ground_state": {"method": "r²SCAN", "program": "dft", "energy_above_hull_meV_per_atom": 67, "magnetic_order": "antiferromagnetic"}, "notes_on_the_results": {"notes": ["Those differ slightly, which adds to the error of any difference between the runs, and can by itself fail a check.", "In the calculated order, spins are parallel out to 3.08 Å, and opposed in all of the Co–Co pairs at 3.91 Å and in none at 4.02 Å. The real crystal's pattern can be another.", "It is an altermagnet, of d-wave type. No translation or inversion takes one spin's atoms to the other's, but a fourfold rotation does. So the two spins' bands are split, with a sign that changes across two surfaces through Γ. Of the orders that were searched, the best that isn't an altermagnet lies within 4 meV per Co of it, which is too close to rank. An order that alternates from cell to cell is no altermagnet. For each of the 5 distinct ways to double the cell, the one that is most like this order was also run, with no atom moved from this order's own relaxed structure. The lowest of those, which alternates across the (100) planes, lies within 4 meV per Co of it, which is too close to rank. The energy that is given for the best other order counts the lowest of the doubled cells too.", "The splittings leave out spin–orbit coupling, and are between each band and the same band of the other spin at its k-point. A mean splitting is over a mesh of 1,009 k-points that is skewed to keep off the planes where symmetry allows no splitting. The largest splitting found in the top 1 eV of the filled states is 0.43 eV, between −0.94 and −0.52 eV from the Fermi level, at a point near k = (0.27, 0.24, 0.4). Bands are paired in order of energy, which understates a splitting where they cross. By BoltzTraP2, at 300 K and with one relaxation time for both spins, a current is polarised by up to 22%, one way along [1 1 0] and the other way along [1 −1 0]. Here k is in the reciprocal axes of the conventional cell."]}, "run_times": {"this_property": ["r²SCAN single point with band energies (10 atoms, 550 k-points, bands at 504 k-points, spin-polarised): 48 s on 16 vCPUs (Intel Xeon).", "BoltzTraP2, band interpolation and Boltzmann transport for one spin (10 atoms, 6 bands, 240 irreducible k-points): 3 s on 16 vCPUs (Intel Xeon).", "r²SCAN single point (10 atoms, 320 k-points, spin-polarised): 47 s on 4 vCPUs (Intel Xeon).", "r²SCAN single point, 5 runs (20 atoms, 160 k-points, spin-polarised): 35 s to 2.1 min each on 16 vCPUs (Intel Xeon), summing to 5.7 min.", "r²SCAN single point (20 atoms, 160 k-points, spin-polarised): 4.2 min on 16 vCPUs (Intel Xeon).", "Together these used 2.9 vCPU-hours."]}}